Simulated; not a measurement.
{"formula": "PdCu3", "space_group": "P4/mmm", "property": "electric field gradients and quadrupole couplings", "method": {"name": "r²SCAN", "program": "our DFT code", "known_error": "In our tests on 74 crystals, 83 quadrupole couplings of various elements lay typically 10% from the measured ones, and within 25% four times in five, though small ones can be far off."}, "notes": ["The gradients are for atoms at rest. Vzz is the tensor's principal value of largest size. A coupling is the size of eQVzz/h, for the isotope's tabulated quadrupole moment Q (Stone, IAEA, INDC(NDS)-0833, 2021). A site's number counts its element's sites in the structure's order."], "caution": "Some of these results are doubtful; see the notes after them.", "structure": {"cell": {"a": 3.687, "c": 25.491}, "sites": [["Pd", "1a", 0, 0, 0], ["Pd", "2g", 0, 0, 0.143], ["Pd", "2h", 0.5, 0.5, 0.2853], ["Pd", "2h", 0.5, 0.5, 0.4283], ["Cu", "1c", 0.5, 0.5, 0], ["Cu", "2e", 0, 0.5, 0.5], ["Cu", "2g", 0, 0, 0.2855], ["Cu", "2g", 0, 0, 0.4286], ["Cu", "2h", 0.5, 0.5, 0.1429], ["Cu", "4i", 0, 0.5, 0.0715], ["Cu", "4i", 0, 0.5, 0.2142], ["Cu", "4i", 0, 0.5, 0.3568]], "relaxed_in": "r²SCAN", "starting_structure": "a calculated one from the Materials Project"}, "values": {"sites": {"Pd1": {"Vzz_1e21_V_per_m2": null}, "Pd2": {"Vzz_1e21_V_per_m2": null}, "Pd3": {"Vzz_1e21_V_per_m2": 0.46, "asymmetry": 0.0, "isotope": "105Pd", "quadrupole_coupling_size_MHz": 7.32, "highest_NQR_line_MHz": 2.2}, "Pd4": {"Vzz_1e21_V_per_m2": null}, "Cu1": {"Vzz_1e21_V_per_m2": 2.8, "asymmetry": 0.0, "Vzz_axis": "along c", "isotope": "63Cu", "quadrupole_coupling_size_MHz": 14.9, "highest_NQR_line_MHz": 7.44}, "Cu2": {"Vzz_1e21_V_per_m2": 2.68, "asymmetry": 0.07, "Vzz_axis": "at right angles to c", "isotope": "63Cu", "quadrupole_coupling_size_MHz": 14.3, "highest_NQR_line_MHz": 7.14}, "Cu3": {"Vzz_1e21_V_per_m2": 3.01, "asymmetry": 0.0, "Vzz_axis": "along c", "isotope": "63Cu", "quadrupole_coupling_size_MHz": 16.0, "highest_NQR_line_MHz": 8.0}, "Cu4": {"Vzz_1e21_V_per_m2": 2.75, "asymmetry": 0.0, "Vzz_axis": "along c", "isotope": "63Cu", "quadrupole_coupling_size_MHz": 14.6, "highest_NQR_line_MHz": 7.31}, "Cu5": {"Vzz_1e21_V_per_m2": 2.99, "asymmetry": 0.0, "Vzz_axis": "along c", "isotope": "63Cu", "quadrupole_coupling_size_MHz": 15.9, "highest_NQR_line_MHz": 7.96}, "Cu6": {"Vzz_1e21_V_per_m2": 2.6, "asymmetry": 0.04, "Vzz_axis": "at right angles to c", "isotope": "63Cu", "quadrupole_coupling_size_MHz": 13.8, "highest_NQR_line_MHz": 6.92}, "Cu7": {"Vzz_1e21_V_per_m2": -0.88, "asymmetry": 0.04, "Vzz_axis": "along c", "isotope": "63Cu", "quadrupole_coupling_size_MHz": 4.7, "highest_NQR_line_MHz": 2.35}, "Cu8": {"Vzz_1e21_V_per_m2": 2.64, "asymmetry": 0.03, "Vzz_axis": "at right angles to c", "isotope": "63Cu", "quadrupole_coupling_size_MHz": 14.1, "highest_NQR_line_MHz": 7.03}}}, "ground_state": {"method": "r²SCAN", "program": "our DFT code", "energy_above_hull_meV_per_atom": 0, "magnetic_order": "none"}, "notes_on_the_results": {"notes": ["In 10²¹ V/m², Vzz comes out as −0.14 (asymmetry 0.00) at Pd1, +0.39 (asymmetry 0.00) at Pd2 and −0.06 (asymmetry 0.00) at Pd4. That isn't given as a value, since it changes much with the k-points.", "At Cu7, a coarser mesh of k-points changes the gradient by 6%.", "By Löwdin's projections, Cu1's d orbitals hold 9.80 electrons, and dxy + dx²−y² − (dxz + dyz)/2 − dz² is 0.00, with z along the axis of Vzz; Cu3's d orbitals hold 9.80 electrons, and dxy + dx²−y² − (dxz + dyz)/2 − dz² is 0.00, with z along the axis of Vzz; Cu5's d orbitals hold 9.80 electrons, and dxy + dx²−y² − (dxz + dyz)/2 − dz² is 0.00, with z along the axis of Vzz. These counts move charge from anions to cations, so they compare only between sites with like neighbours, and to about 0.03 electron. A positive imbalance makes Vzz more positive, but uneven p orbitals, which aren't counted, often outweigh it.", "The gradient at Pd3 is what is left of large parts that cancel. In our repeats of gradients over 0.3 × 10²¹ V/m² that passed our other checks, our DFT code's and VASP's sizes differed by over a quarter at 3 of 36 sites of Pd and 12 of 55 of Pt.", "At Pd3, a coarser mesh of k-points may change the gradient by up to a quarter, or by 0.04 × 10²¹ V/m² where it is small.", "The remaining notes are on the crystal's structure and ground state.", "The crystal's relaxation began in space group P4mm with 28 atoms in the primitive cell, and ended within 0.03 Å of the higher symmetry of space group P4/mmm."]}, "run_times": {"this_property": ["Our DFT code, r²SCAN single point with electric field gradients (28 atoms, 288 k-points): 35 s on 16 vCPUs (AMD EPYC).", "Our DFT code, r²SCAN single point with electric field gradients (28 atoms, 144 k-points): 1.8 min on 4 vCPUs (Intel Xeon).", "Our DFT code, r²SCAN single point (28 atoms, 256 k-points): 85 s on 16 vCPUs (Intel Xeon).", "Together these used 39 vCPU-minutes."]}}